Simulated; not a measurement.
{"series": "Sr through openings in monolayer GaSe", "what_changes": "the opening", "about": "These values are gathered from the members' own records, and the series may have further members that aren't given here. A pair of members is compared in the methods that have both. The methods disagree on it if two put it in opposite orders, each by more than any stated margin, and it's otherwise too close to tell if one is within that margin. Signs are counted likewise. A percentage is null where the mean size is within the margin. Agreement between methods doesn't show that they're right.", "quantities": [{"quantity": "the barrier for one neutral atom to pass through, from where it lands on the upper face (0 where it falls into the opening; a low one can hide a deep trap, as it leaves out the energy to get away), in eV", "methods_and_checks": ["Plane-wave PAW DFT in our DFT code, on a neutral, free-standing sheet. r²SCAN+rVV10 (in TaS₂ and NbS₂, rev-vdW-DF2) relaxed the minima and paths, which the learned potential PET-MAD-S 1.6 proposed, and the other functionals are single points at its structures. The barriers are unchecked, as we found no measured one for a metal's passage through a known opening. Against related measurements, mostly on supported sheets or bulk crystals, r²SCAN+rVV10 missed two of our marks. Taking a top under the free atom's energy plus 0.3 eV as passable, it gave 4 of 5 reported outcomes (3 of them inferred with DFT's help), but not the only one that was blocked, Au at bilayer silica. For K on graphene it gave a binding 46% (0.46 eV) stronger, and a height just over 7% lower, than those on graphite, against marks of 25% and 7%. It met our marks on 6 bond lengths in graphene's holes (1.2% off on average; 4 are EXAFS fits of N-doped carbon powders) and on adatoms' sites and magnetism (5 of 6 right, but not Co's site). The search can miss a lower path or minimum. A second one, with other random starts and twice the effort, moved 5 of 58 random cases' barriers by over 0.1 eV: one down by 0.4 eV (53%), and four up by 8 to 14%. Another learned potential led DFT to a barrier over 0.1 eV lower in 2 of 27 (by 4 to 5%), and to such a deeper minimum in 1 of 28 (by 7% of its binding). Cells about twice as large moved 10 barriers by 0.05 eV on average (1.5% of their mean, but 45% of the smallest), and their binding energies by up to 7%, though the cases that depend most on the k-mesh weren't among them. In 4 cases VASP, on the same structures, differed by up to 0.02 eV in the barrier (at most 8%) and up to 0.13 eV in the binding energy (29% of that one)."], "members": [{"member": "no defect", "r²SCAN+rVV10": 2.11, "HSE06+rVV10": 2.07, "rev-vdW-DF2": 2.02, "RPBE": 2.4}, {"member": "one Se vacancy in the upper face", "note": "On the way from below the atom meets a trap, out of which it has to climb about 1.4 eV in r²SCAN+rVV10, more than the barrier from that side.", "r²SCAN+rVV10": 1.65, "HSE06+rVV10": 1.53, "rev-vdW-DF2": 1.1, "RPBE": 1.25}], "agreement": {"margin": 0.1, "all methods": {"on_each_member's_sign": {"agree": 2, "disagree": 0}, "on_each_pair's_order": {"agree": 1, "disagree": 0}}, "HSE06+rVV10 against r²SCAN+rVV10": {"on_each_member's_sign": {"agree": 2, "disagree": 0}, "on_each_pair's_order": {"agree": 1, "disagree": 0}, "mean_difference": -0.08, "mean_absolute_difference_as_percent_of_the_mean_size": 4.3, "mean_absolute_difference_in_changes_between_members_as_percent_of_their_mean_size": 17.4}, "rev-vdW-DF2 against r²SCAN+rVV10": {"on_each_member's_sign": {"agree": 2, "disagree": 0}, "on_each_pair's_order": {"agree": 1, "disagree": 0}, "mean_difference": -0.32, "mean_absolute_difference_as_percent_of_the_mean_size": 17.0, "mean_absolute_difference_in_changes_between_members_as_percent_of_their_mean_size": 100.0}, "RPBE against r²SCAN+rVV10": {"on_each_member's_sign": {"agree": 2, "disagree": 0}, "on_each_pair's_order": {"agree": 1, "disagree": 0}, "mean_difference": -0.055, "mean_absolute_difference_as_percent_of_the_mean_size": 18.4, "mean_absolute_difference_in_changes_between_members_as_percent_of_their_mean_size": 150.0}}}, {"quantity": "the atom's binding energy in the deepest minimum that was found at the opening with the sheet's atoms in their places, from the free atom (positive where it binds), in eV", "methods_and_checks": ["Plane-wave PAW DFT in our DFT code, on a neutral, free-standing sheet. r²SCAN+rVV10 (in TaS₂ and NbS₂, rev-vdW-DF2) relaxed the minima and paths, which the learned potential PET-MAD-S 1.6 proposed, and the other functionals are single points at its structures. The barriers are unchecked, as we found no measured one for a metal's passage through a known opening. Against related measurements, mostly on supported sheets or bulk crystals, r²SCAN+rVV10 missed two of our marks. Taking a top under the free atom's energy plus 0.3 eV as passable, it gave 4 of 5 reported outcomes (3 of them inferred with DFT's help), but not the only one that was blocked, Au at bilayer silica. For K on graphene it gave a binding 46% (0.46 eV) stronger, and a height just over 7% lower, than those on graphite, against marks of 25% and 7%. It met our marks on 6 bond lengths in graphene's holes (1.2% off on average; 4 are EXAFS fits of N-doped carbon powders) and on adatoms' sites and magnetism (5 of 6 right, but not Co's site). The search can miss a lower path or minimum. A second one, with other random starts and twice the effort, moved 5 of 58 random cases' barriers by over 0.1 eV: one down by 0.4 eV (53%), and four up by 8 to 14%. Another learned potential led DFT to a barrier over 0.1 eV lower in 2 of 27 (by 4 to 5%), and to such a deeper minimum in 1 of 28 (by 7% of its binding). Cells about twice as large moved 10 barriers by 0.05 eV on average (1.5% of their mean, but 45% of the smallest), and their binding energies by up to 7%, though the cases that depend most on the k-mesh weren't among them. In 4 cases VASP, on the same structures, differed by up to 0.02 eV in the barrier (at most 8%) and up to 0.13 eV in the binding energy (29% of that one)."], "members": [{"member": "no defect", "r²SCAN+rVV10": 1.74, "HSE06+rVV10": 1.55, "rev-vdW-DF2": 1.44, "RPBE": 0.95}, {"member": "one Se vacancy in the upper face", "r²SCAN+rVV10": 3.2, "HSE06+rVV10": 2.95, "rev-vdW-DF2": 2.55, "RPBE": 2.09}], "agreement": {"margin": 0.1, "all methods": {"on_each_member's_sign": {"agree": 2, "disagree": 0}, "on_each_pair's_order": {"agree": 1, "disagree": 0}}, "HSE06+rVV10 against r²SCAN+rVV10": {"on_each_member's_sign": {"agree": 2, "disagree": 0}, "on_each_pair's_order": {"agree": 1, "disagree": 0}, "mean_difference": -0.22, "mean_absolute_difference_as_percent_of_the_mean_size": 8.9, "mean_absolute_difference_in_changes_between_members_as_percent_of_their_mean_size": 4.1}, "rev-vdW-DF2 against r²SCAN+rVV10": {"on_each_member's_sign": {"agree": 2, "disagree": 0}, "on_each_pair's_order": {"agree": 1, "disagree": 0}, "mean_difference": -0.475, "mean_absolute_difference_as_percent_of_the_mean_size": 19.2, "mean_absolute_difference_in_changes_between_members_as_percent_of_their_mean_size": 24.0}, "RPBE against r²SCAN+rVV10": {"on_each_member's_sign": {"agree": 2, "disagree": 0}, "on_each_pair's_order": {"agree": 1, "disagree": 0}, "mean_difference": -0.95, "mean_absolute_difference_as_percent_of_the_mean_size": 38.5, "mean_absolute_difference_in_changes_between_members_as_percent_of_their_mean_size": 21.9}}}]}